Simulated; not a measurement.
{"material": "amorphous SiO₂/largely crystalline HfO₂ with an oxide layer of 75% Ca and 25% Mg", "family": "dipole layers between amorphous silica and largely crystalline hafnia", "design": {"dopant": "Ca", "codopant": "Mg", "share": 25}, "added_cations_1e14_per_cm2": {"Ca": 5.44, "Mg": 1.81}, "method": "Learned potentials made this structure. NEP89 quenched the two films, and PET-MAD relaxed them, and then, with every mass set to 25 u, melted the middle of the stack at 5000 K, held it at 3200 K for 4.5 ps, cooled it to 1400 K in 9 ps and then to 100 K, and relaxed it. r²SCAN at 500 eV (PAW, Γ point, dipole correction) then relaxed it for up to 12 steps, towards 0.12 eV/Å. Atoms tagged 0 stayed where the potentials put them, and those tagged 2 moved as one body. The undoped stacks' and crystalline oxides' values were calculated beforehand in the DFT code, with the same PAW files. A threshold shift is the vacuum step of a blank, which is the same stack with a layer of HfO₂, less this stack's.", "check_against_measurements": "This method missed its check: for six elements, differences between mean shifts were 0.32 V off, where 0.25 was allowed and predicting no change gives 0.44. That supports a large change's direction, and not its size. The other quantities are unchecked. No measured shift was compared for Ca.", "limits": "There is no silicon channel, gate metal or fixed charge, and the layer was put at the interface by hand. The potentials have no explicit long-range electrostatics. PET-MAD's energies favour large dipoles more than r²SCAN's do, so it probably exaggerates differences between layers. The slab's free faces can set its gap. The melt's height is fixed by an assumed volume for each oxide, which the added thickness mostly repeats.", "note": "This is one small glass. Its step scatters from glass to glass by 0.6 to 1.2 V, depending on the layer, so only the mean of many is a prediction. A state's shares are as the DFT code divides it among the atoms, and another division would give other shares.", "zero_of_the_shifts": "The blank only adds HfO₂ to HfO₂, which should shift nothing, yet its vacuum step lies 0.26 ± 0.05 V from that of the stack with no layer, for an unknown cause. So the zero of these shifts is unsure by about that much, and those from the blank were mostly more negative than the measured ones.", "threshold_shift_of_all_cells_V": {"mean": -0.756, "standard_error": 0.079, "cells": 127, "mean_from_the_stack_with_no_layer": -0.495}, "r2SCAN": {"vacuum_step_hafnia_less_silica_eV": -2.192, "slab_gap_eV": 3.381, "highest_filled_state_shares": {"Si": 0.04, "O": 0.94, "Hf": 0.0, "Mg": 0.0, "Ca": 0.02}, "lowest_empty_state_shares": {"Si": 0.0, "O": 0.39, "Hf": 0.6, "Mg": 0.0, "Ca": 0.0}, "threshold_shift_V": 1.341, "largest_force_left_eV_per_angstrom": 0.474, "dopants": {"Ca": {"effective_coordination_number": 4.6, "oxygen_bond_angstrom": 2.34, "share_of_its_oxygens_on_Si": 0.57, "share_of_its_oxygens_on_Hf": 0.52}, "Mg": {"effective_coordination_number": 4.0, "oxygen_bond_angstrom": 1.986, "share_of_its_oxygens_on_Si": 0.62, "share_of_its_oxygens_on_Hf": 0.5}}, "Si_O_Si_bridges": 42, "oxygens_on_one_Si": 13, "O_O_bonds": 0}, "structure_from_the_learned_potentials": {"cell_angstrom": [10.5, 10.5, 29.0], "elements": "Si O Si O O O O O O Si O O O O Si Si O Si O Si O O O O Si O Si Si O O Si O O Si Si Si O O O Si O Si O O O Si Si Si Si O O O O O O O O O O O Si Si O O Si O O Si O O O O O O O Hf Hf O O Hf O O O Hf O O Hf O Hf O O Hf O Hf O O Hf Hf O O Hf O O Hf O O O O Hf Hf Hf O O O O O Hf O Hf O O O O O O O O Hf Hf O O O Hf Hf Hf O O O O O O Hf Hf O Mg O Ca O Ca O O Ca O Ca Ca Mg Ca O O O", "tags": "0001010000110101000111100111100111110110010100100001100100011101111000111121211111212121212121111122121121212222111221222221121112212212122212221111111111111111", "positions_angstrom": [[9.522, 5.212, 6.716], [1.116, 10.161, 7.926], [8.882, 2.516, 6.709], [1.535, 10.442, 12.026], [2.77, 6.05, 5.883], [7.77, 3.059, 12.689], [8.828, 3.955, 5.932], [6.67, 3.954, 9.282], [2.35, 8.626, 6.001], [1.227, 9.735, 6.337], [0.01, 8.461, 12.725], [8.259, 7.429, 13.355], [7.623, 1.512, 6.442], [4.61, 8.057, 10.561], [9.323, 7.994, 6.656], [3.348, 4.518, 9.473], [2.025, 3.406, 5.621], [4.542, 7.228, 9.166], [2.175, 1.933, 7.672], [2.951, 0.711, 11.533], [0.162, 1.194, 9.466], [3.061, 2.157, 12.218], [2.625, 3.157, 14.416], [5.944, 7.46, 8.348], [6.15, 8.318, 6.968], [4.209, 10.229, 11.725], [9.578, 7.037, 12.504], [10.064, 8.056, 9.778], [2.784, 0.768, 9.924], [8.635, 5.38, 8.083], [1.447, 2.0, 6.214], [8.617, 1.338, 10.91], [6.033, 1.938, 11.068], [4.513, 9.299, 17.634], [9.048, 2.785, 11.651], [3.847, 2.16, 13.868], [1.71, 0.561, 5.494], [4.213, 3.161, 9.723], [4.984, 8.322, 13.411], [3.375, 7.465, 6.452], [9.518, 6.581, 5.873], [6.42, 2.131, 12.603], [7.717, 8.217, 6.548], [4.433, 5.717, 9.682], [3.365, 7.484, 8.077], [2.111, 4.739, 6.597], [1.32, 8.818, 11.831], [8.258, 4.146, 9.059], [6.875, 0.624, 7.608], [3.033, 4.495, 7.893], [9.944, 7.774, 8.162], [6.651, 0.862, 13.567], [10.383, 2.622, 12.504], [5.924, 9.937, 7.06], [8.842, 2.826, 8.307], [9.384, 9.46, 10.263], [4.935, 7.755, 5.996], [0.576, 4.932, 7.096], [10.242, 9.147, 5.967], [1.119, 8.288, 10.303], [9.197, 0.456, 9.649], [5.718, 2.681, 9.669], [5.98, 1.523, 8.6], [9.438, 6.971, 10.84], [4.241, 8.63, 12.022], [8.988, 3.994, 10.528], [7.089, 1.283, 17.151], [1.67, 0.915, 8.824], [10.326, 1.927, 6.337], [8.086, 10.448, 8.453], [2.093, 4.636, 10.402], [2.682, 8.183, 12.448], [8.372, 1.358, 19.781], [8.428, 8.92, 19.429], [1.394, 4.669, 23.502], [2.954, 7.286, 19.379], [8.399, 6.114, 21.972], [9.585, 0.506, 14.987], [10.262, 1.089, 17.646], [8.284, 5.22, 17.969], [1.362, 0.804, 19.815], [1.476, 8.651, 18.98], [6.642, 2.278, 21.496], [1.372, 10.213, 17.523], [1.388, 2.225, 23.439], [8.2, 4.944, 16.008], [3.143, 3.521, 23.078], [3.02, 5.495, 18.401], [6.644, 3.528, 23.082], [4.688, 2.163, 15.491], [4.897, 9.919, 23.498], [3.123, 1.785, 19.215], [10.141, 7.521, 21.481], [6.819, 7.816, 19.436], [1.805, 9.692, 15.736], [5.813, 9.306, 18.59], [10.073, 7.844, 19.149], [6.635, 1.962, 19.029], [6.647, 10.248, 21.685], [8.4, 9.926, 23.496], [5.041, 5.174, 18.168], [3.147, 4.992, 21.686], [1.174, 6.315, 19.861], [8.764, 10.464, 16.649], [10.144, 10.247, 21.675], [8.417, 6.348, 19.778], [3.142, 2.271, 21.491], [4.3, 3.211, 18.293], [4.897, 0.862, 21.976], [10.147, 8.775, 23.064], [1.395, 0.859, 21.964], [10.136, 2.275, 21.485], [3.424, 0.606, 14.04], [1.443, 4.497, 16.457], [7.474, 9.462, 15.497], [8.395, 2.233, 23.448], [4.897, 6.11, 21.975], [2.302, 1.79, 17.268], [3.148, 8.773, 23.069], [6.657, 7.526, 21.49], [3.151, 7.519, 21.486], [3.149, 10.244, 21.678], [4.891, 4.671, 23.506], [3.86, 7.814, 17.688], [4.99, 1.181, 19.86], [1.397, 7.478, 23.434], [6.752, 3.955, 18.603], [1.034, 4.868, 18.373], [10.282, 2.087, 19.361], [8.407, 7.482, 23.447], [6.646, 4.999, 21.693], [4.843, 9.513, 16.073], [8.395, 0.866, 21.97], [1.396, 6.105, 21.968], [3.212, 3.355, 16.387], [4.89, 2.228, 23.452], [4.798, 4.845, 16.23], [4.902, 7.479, 23.445], [8.396, 4.676, 23.503], [10.146, 4.992, 21.682], [6.653, 6.553, 17.787], [6.652, 8.776, 23.074], [10.142, 3.522, 23.074], [1.398, 9.919, 23.489], [5.963, 0.47, 15.448], [5.214, 3.01, 13.293], [1.502, 4.153, 12.348], [3.411, 10.322, 18.266], [10.242, 5.648, 15.347], [9.67, 3.843, 18.565], [1.552, 3.276, 19.42], [8.436, 9.869, 13.41], [10.04, 9.054, 17.396], [6.502, 7.593, 14.949], [1.056, 1.106, 14.175], [3.445, 9.326, 14.714], [6.506, 3.589, 15.301], [10.078, 6.324, 17.695], [10.439, 5.823, 13.124], [4.946, 6.513, 19.847]]}, "structure_after_r2SCAN": {"cell_angstrom": [10.5, 10.5, 29.0], "elements": "Si O Si O O O O O O Si O O O O Si Si O Si O Si O O O O Si O Si Si O O Si O O Si Si Si O O O Si O Si O O O Si Si Si Si O O O O O O O O O O O Si Si O O Si O O Si O O O O O O O Hf Hf O O Hf O O O Hf O O Hf O Hf O O Hf O Hf O O Hf Hf O O Hf O O Hf O O O O Hf Hf Hf O O O O O Hf O Hf O O O O O O O O Hf Hf O O O Hf Hf Hf O O O O O O Hf Hf O Mg O Ca O Ca O O Ca O Ca Ca Mg Ca O O O", "tags": "0001010000110101000111100111100111110110010100100001100100011101111000111121211111212121212121111122121121212222111221222221121112212212122212221111111111111111", "positions_angstrom": [[9.522, 5.212, 6.716], [1.116, 10.161, 7.926], [8.882, 2.516, 6.709], [1.446, 10.397, 11.924], [2.77, 6.05, 5.883], [7.578, 3.106, 12.641], [8.828, 3.955, 5.932], [6.67, 3.954, 9.282], [2.35, 8.626, 6.001], [1.227, 9.735, 6.337], [0.139, 8.326, 12.728], [8.351, 7.316, 13.425], [7.623, 1.512, 6.442], [4.484, 8.165, 10.454], [9.323, 7.994, 6.656], [3.348, 4.577, 9.46], [2.025, 3.406, 5.621], [4.542, 7.228, 9.166], [2.175, 1.933, 7.672], [2.905, 0.737, 11.609], [0.146, 1.243, 9.44], [2.956, 2.326, 11.973], [2.221, 3.263, 14.135], [5.944, 7.46, 8.348], [6.15, 8.318, 6.968], [4.268, 10.333, 11.667], [9.609, 7.027, 12.433], [10.101, 8.077, 9.76], [2.743, 0.725, 9.953], [8.635, 5.38, 8.083], [1.447, 2.0, 6.214], [8.495, 1.351, 10.829], [5.907, 1.979, 11.049], [3.87, 9.389, 17.329], [8.847, 2.774, 11.621], [3.502, 2.315, 13.644], [1.71, 0.561, 5.494], [4.172, 3.196, 9.666], [5.513, 8.371, 13.005], [3.375, 7.465, 6.452], [9.518, 6.581, 5.873], [6.17, 2.274, 12.58], [7.717, 8.217, 6.548], [4.483, 5.73, 9.702], [3.365, 7.484, 8.077], [2.111, 4.739, 6.597], [1.389, 8.77, 11.806], [8.258, 4.146, 9.059], [6.875, 0.624, 7.608], [3.033, 4.495, 7.893], [9.944, 7.774, 8.162], [6.273, 1.019, 13.579], [10.157, 2.604, 12.497], [5.924, 9.937, 7.06], [8.842, 2.826, 8.307], [9.481, 9.505, 10.245], [4.935, 7.755, 5.996], [0.576, 4.932, 7.096], [10.242, 9.147, 5.967], [1.173, 8.173, 10.312], [9.199, 0.482, 9.622], [5.67, 2.706, 9.625], [5.98, 1.523, 8.6], [9.359, 7.04, 10.798], [4.391, 8.751, 11.936], [8.951, 4.012, 10.541], [6.517, 1.377, 16.846], [1.67, 0.915, 8.824], [10.326, 1.927, 6.337], [8.086, 10.448, 8.453], [2.079, 4.826, 10.333], [2.828, 8.35, 12.581], [7.758, 1.454, 19.471], [7.825, 9.006, 19.056], [0.78, 4.78, 23.174], [2.345, 7.358, 19.061], [7.785, 6.225, 21.643], [8.948, 0.378, 14.634], [9.653, 1.188, 17.323], [7.703, 5.346, 17.675], [0.74, 0.91, 19.485], [0.883, 8.748, 18.738], [6.028, 2.389, 21.168], [0.767, 10.334, 17.286], [0.774, 2.336, 23.111], [7.525, 5.161, 15.702], [2.529, 3.632, 22.75], [2.422, 5.568, 18.064], [6.03, 3.639, 22.754], [4.12, 2.17, 15.294], [4.283, 10.031, 23.17], [2.527, 1.893, 18.915], [9.527, 7.632, 21.152], [6.202, 7.929, 19.104], [1.213, 9.935, 15.466], [5.181, 9.405, 18.274], [9.493, 7.936, 18.836], [6.024, 2.042, 18.721], [6.033, 10.359, 21.357], [7.786, 10.037, 23.168], [4.45, 5.263, 17.852], [2.533, 5.103, 21.358], [0.565, 6.395, 19.538], [8.194, 10.468, 16.339], [9.53, 10.358, 21.346], [7.798, 6.444, 19.464], [2.528, 2.382, 21.162], [3.734, 3.303, 18.036], [4.283, 0.974, 21.648], [9.533, 8.886, 22.736], [0.781, 0.97, 21.635], [9.522, 2.386, 21.156], [3.048, 0.708, 13.606], [0.847, 4.535, 16.149], [6.872, 9.328, 15.417], [7.781, 2.344, 23.12], [4.283, 6.222, 21.647], [1.712, 1.904, 17.001], [2.534, 8.884, 22.74], [6.043, 7.637, 21.161], [2.537, 7.63, 21.158], [2.535, 10.355, 21.35], [4.277, 4.783, 23.178], [3.205, 7.913, 17.373], [4.389, 1.26, 19.552], [0.783, 7.589, 23.106], [6.187, 4.013, 18.193], [0.434, 4.95, 18.037], [9.66, 2.195, 19.026], [7.793, 7.593, 23.118], [6.032, 5.11, 21.364], [4.156, 9.623, 15.775], [7.781, 0.978, 21.642], [0.782, 6.217, 21.639], [2.63, 3.453, 16.098], [4.276, 2.34, 23.124], [4.238, 4.899, 15.949], [4.288, 7.59, 23.116], [7.782, 4.787, 23.175], [9.532, 5.104, 21.354], [6.052, 6.66, 17.471], [6.038, 8.887, 22.746], [9.528, 3.633, 22.746], [0.784, 10.031, 23.161], [5.419, 0.439, 15.253], [4.958, 3.176, 13.236], [1.264, 4.128, 12.119], [2.795, 10.417, 17.999], [9.644, 5.647, 14.994], [9.062, 3.925, 18.186], [0.926, 3.38, 19.116], [7.596, 9.655, 13.214], [9.519, 9.126, 17.108], [6.364, 7.219, 14.821], [0.454, 1.062, 13.92], [2.765, 9.49, 14.464], [6.033, 3.437, 15.362], [9.489, 6.413, 17.378], [10.379, 5.72, 12.945], [4.345, 6.614, 19.526]]}, "run_times": ["melt and quench of 2 cells with the learned potential PET-MAD, 64 runs (160 atoms): 1,933 to 5,438 s each on 4 vCPUs (AMD EPYC, Intel Xeon).", "r²SCAN relaxation, 127 runs (160 atoms): 93 to 488 s each on 16 vCPUs (AMD EPYC, Intel Xeon).", "HSE06 single point, 4 runs (160 atoms): 426 to 916 s each on 16 vCPUs (AMD EPYC, Intel Xeon)."]}